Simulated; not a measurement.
{"formula": "CaYO(BO3)", "space_group": "Pnma", "property": "orbital make-up of the electronic states", "method": {"name": "r²SCAN, with Löwdin's projections of the states", "program": "our DFT code", "known_error": "In our tests on 61 crystals, our DFT code and VASP agreed within 0.05 eV on a centre and 1 point on a share nine times in ten, but another choice of orbitals often changes a share by 10 to 60% of itself, and typically moves a centre by 0.1 eV, or by 0.3 for an early metal's d and 0.7 for a metal's p."}, "notes": ["Our DFT code projects the states on free atoms' orbitals, made orthogonal by Löwdin's method, and our own script averages over energy, so counts and shares are approximate.", "A shell's centre is the mean energy of the middle 80% of its filled states, over all its element's atoms, and its marks are the means around their 10% and 90% points. Its count includes its share of the bonds, so a formally empty shell has one too.", "What a shell has below the lowest energy that is counted, as in the 2s bands of N, O and F, is left out, so its count can be short.", "Energies are from the valence-band top, and states are counted down to −12 eV. A shell may have gaps between its marks, so its centre is a mean and needn't be a level. Weight in a distant band can pull a mark far out, and the centre too.", "The shares of the highest filled and the lowest empty state are means over any states that are degenerate with them. Those within 0.3 eV can differ, since a flatter band nearby can outweigh that state.", "The empty d shell of Ca is projected on for the shares, and not for the counts.", "The d shells of Ca and Y are wide enough to take in part of the neighbours' states, so their weight in the filled states can be too high.", "The remaining notes are on the crystal's structure and ground state.", "The gap in r²SCAN is typically 20 to 30% too narrow, by our tests."], "caution": "Some of these results are doubtful; see the notes after them.", "values": {"filled_shells": {"Y 4d": {"electrons_per_atom": 1.2, "centre_eV": -2.13, "lower_mark_eV": -4.6, "upper_mark_eV": -0.7}, "B 2p": {"electrons_per_atom": 1.0, "centre_eV": -4.14, "lower_mark_eV": -4.6, "upper_mark_eV": -3.3}, "O 2p": {"electrons_per_atom": 5.0, "centre_eV": -2.1, "lower_mark_eV": -4.9, "upper_mark_eV": -0.5}}, "shares_within_0.3_eV_of_the_valence_band_top_percent": {"O 2p": 94, "Y 4d": 2, "Ca 3d": 2, "the rest": 2}, "shares_within_0.3_eV_of_the_conduction_band_bottom_percent": {"Y 4d": 10, "Ca 3d": 9, "O 2p": 4, "the rest": 77}, "shares_of_the_highest_filled_state_percent": {"O 2p": 97, "Ca 3d": 1, "the rest": 2}, "shares_of_the_lowest_empty_state_percent": {"Ca 3d": 7, "Y 4d": 4, "O 2p": 2, "the rest": 87}}, "structure": {"cell": {"a": 10.445, "b": 3.58, "c": 9.599}, "sites": [["Ca", "4c", 0.0834, 0.25, 0.1698], ["Y", "4c", 0.1126, 0.25, 0.5875], ["B", "4c", 0.1997, 0.25, 0.8685], ["O", "4c", 0.0065, 0.25, 0.3856], ["O", "4c", 0.0676, 0.25, 0.8511], ["O", "4c", 0.2511, 0.25, 0.0006], ["O", "4c", 0.2761, 0.25, 0.7502]], "relaxed_in": "r²SCAN", "starting_structure": "a calculated one from the Materials Project"}, "ground_state": {"method": "r²SCAN", "program": "our DFT code", "energy_above_hull_meV_per_atom": 0, "magnetic_order": "none"}, "notes_on_the_results": {"notes": ["The rest of the states lies in shells that aren't named, such as most elements' outer s, or in no orbital, as between the atoms. At the conduction-band bottom it is so large that the named shells are a poor description. Most metals' empty p shells aren't projected on, so their neighbours' counts and shares take in part of that weight."]}, "run_times": {"this_property": ["Our DFT code, r²SCAN single point with density of states, 2 runs (28 atoms, 63 k-points, 576-point k-mesh for the density of states): 40 to 48 s each on 16 vCPUs.", "Of these, the runs added for the analysis of the shells (methods run: r²SCAN) used 13 vCPU-minutes.", "Of these, the runs added for the analysis of the band edges (methods run: r²SCAN) used 11 vCPU-minutes.", "A calculation may also rest on runs that weren't added for it."]}}